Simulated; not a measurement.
{"formula": "Ti5CrRu6", "space_group": "Immm", "property": "Bader charges", "method": {"name": "r²SCAN, with Bader's analysis of the density", "program": "our DFT code", "known_error": "In our tests on over 100 crystals, our DFT code's and VASP's mean charges of an element differed by 0.01 e in the median, and by about 0.3 e at most, in perchlorates, where our DFT code's match a calculation with all the electrons."}, "notes": ["A Bader charge is not an oxidation state: in a salt it's usually smaller, and in an alloy it also counts how the atoms share the space.", "Our own script averages the atoms' charges, and gives any maximum of the density on a bond between two like atoms of a non-metal or metalloid to those atoms.", "Electrons between the atoms, as in an electride, count as an atom's unless the density has a maximum there.", "The remaining notes are on the crystal's structure and ground state.", "r²SCAN puts the magnetic metals Cr, Fe and Co too low in energy beside many of their compounds, so one that has been made can seem unstable, most of all where that element is among its competing phases.", "r²SCAN can give a metal moments that are too large, or that the real one lacks, and can choose the wrong order."], "structure": {"cell": {"a": 4.316, "b": 6.122, "c": 12.947}, "sites": [["Ti", "2a", 0, 0, 0], ["Ti", "4i", 0, 0, 0.3391], ["Ti", "4j", 0.5, 0, 0.1686], ["Cr", "2d", 0.5, 0, 0.5], ["Ru", "4h", 0, 0.2545, 0.5], ["Ru", "8l", 0, 0.2486, 0.1669]], "relaxed_in": "r²SCAN", "starting_structure": "a calculated one from the Alexandria database"}, "values": {"mean_charges_e": {"Ti": 1.45, "Cr": 0.76, "Ru": -1.34}, "mean_basin_volumes_Å3": {"Ti": 9.0, "Cr": 10.6, "Ru": 19.2}}, "ground_state": {"method": "r²SCAN", "program": "our DFT code", "energy_above_hull_meV_per_atom": 26, "magnetic_order": "ferromagnetic"}, "run_times": {"this_property": ["Our DFT code, r²SCAN single point with Bader charges (12 atoms, 576 k-points, spin-polarised): 42 s on 16 vCPUs (AMD EPYC)."]}}